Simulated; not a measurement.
{"formula": "Rb3Cd2NiF9", "space_group": "P-3m1", "property": "relaxed structure and formation energy", "method": {"name": "r²SCAN+U (U = 2.4 eV on Ni)", "program": "dft", "known_error": "On oxides and halides with a U in our tests, it missed measured formation enthalpies by 0.03 eV per atom and volumes by 1% on average. Its competing phases and elements may have used any of our builds. Put on one zero, their energies agreed within 0.13 meV per atom in nine of ten, but about one magnetic run in fifty ended in another state."}, "notes": ["A learned potential took the relaxation's first steps, and DFT finished it. No distortion of lower symmetry was looked for, except any that an order of spins or orbitals brings, so the crystal may be unstable against one.", "The hull is built from a list of measured and predicted phases of these elements, in the same method. Most of those were relaxed by a learned potential and then loosely by DFT, which in a few left the potential's cell as it was.", "The energies of the metals with a U, and of O₂, F₂ and Cl₂, each have a shift that is fitted to measured formation enthalpies.", "In our tests on fluorides of Cr and Co, the method favoured the metal's higher valence by about 0.2 eV per metal atom, which bears on the energy above the hull.", "A label such as Rb1 counts that element's sites, in the structure's order.", "The formation energy is relative to bcc Rb, hcp Cd, Ni's fitted energy and F₂'s fitted energy.", "Our list of phases has no other structure of this formula, so none was compared.", "Its gap is called direct or indirect in the zone of the magnetic cell, which is twice as large as the crystal's primitive cell and folds its bands.", "In our tests on five chlorides and bromides, the gap in r²SCAN with a U was up to 1.5 eV too narrow. We have tested no fluoride, whose gap may be several eV too narrow.", "r²SCAN+U can choose the wrong magnetic order, or give one to a crystal that really has none."], "values": {"formation_energy_eV_per_atom": -2.702, "energy_above_hull_meV_per_atom": 0, "band_gap_eV": 4.21, "gap_is_direct": true, "least_direct_gap_eV": 4.21, "density_g_per_cm3": 4.97, "volume_Å3_per_atom": 15.82, "magnetic_order": "antiferromagnetic", "kind_of_order_is_decided_in_this_method": true, "net_moment_μB_per_formula_unit": 0.0, "dimensions_of_bonding": 3, "is_polar": false, "nearest_neighbours_Å": {"Ni–F": 2.02, "Cd–F": 2.2, "Rb–F": 3.03}, "neighbours": {"Rb1": "12 F (6 at 3.03 and 6 at 3.06 Å) [RbF₁₂ cuboctahedron]", "Rb2": "12 F (3 at 3.03 and 9 at 3.04 Å) [RbF₁₂ cuboctahedron]", "Cd": "6 F (3 at 2.20 and 3 at 2.22 Å) [CdF₆ octahedron]", "Ni": "6 F at 2.02 Å [NiF₆ octahedron]", "F1": "2 Cd at 2.20 Å (180° apart) and 4 Rb (2 at 3.03 and 2 at 3.04 Å)", "F2": "1 Ni at 2.02 Å, 1 Cd at 2.22 Å (Ni–F–Cd 179°) and 4 Rb (1 at 3.03, 2 at 3.04 and 1 at 3.06 Å)"}, "shortest_distances_of_other_pairs_Å": {"Rb–Cd": 3.63, "Rb–Ni": 3.72}, "lowest_mixture_of_other_formulas": [{"formula": "RbCdF3", "space_group": "Pm-3m", "share_of_atoms": 0.667, "formation_energy_eV_per_atom": -2.724, "structure_is_from": "the Materials Project"}, {"formula": "RbNiF3", "space_group": "Pm-3m", "share_of_atoms": 0.333, "formation_energy_eV_per_atom": -2.649, "structure_is_by_analogy": true}], "energy_above_that_mixture_meV_per_atom": -3}, "structure": {"cell": {"a": 6.066, "c": 7.448}, "sites": [["Rb", "1a", 0, 0, 0], ["Rb", "2d", "1/3", "2/3", 0.333], ["Cd", "2d", "1/3", "2/3", 0.8203], ["Ni", "1b", 0, 0, 0.5], ["F", "3e", 0.5, 0, 0], ["F", "6i", 0.1576, 0.8424, 0.655]], "relaxed_in": "r²SCAN+U (U = 2.4 eV on Ni)", "before_relaxation": {"source": "a calculated one from the Alexandria database", "space_group": "P-3m1", "cell": {"a": 6.17, "c": 7.576}, "sites": [["Rb", "1a", 0, 0, 0], ["Rb", "2d", "1/3", "2/3", 0.3324], ["Cd", "2d", "1/3", "2/3", 0.82], ["Ni", "1b", 0, 0, 0.5], ["F", "3e", 0.5, 0, 0], ["F", "6i", 0.1574, 0.8426, 0.6547]]}}, "notes_on_the_results": {"notes": ["Through its 6 F, Cd shares corners with 3 Cd (Cd–F–Cd 180°) and 3 Ni. Through its 6 F, Ni shares corners with 6 Cd. That count leaves out Rb.", "The RbNiF₃ in the mixture lies 2 meV per atom below a measured form, which is in space group P6_3/mmc (COD 1526766).", "Occupations of the d shells' natural orbitals, out of 1 for each spin, with U = 2.4 eV on Ni: Ni, majority 1.00 × 5 and minority 1.00 × 3, 0.10 × 2."]}, "run_times": {"relaxation_and_ground_state": ["The learned potential PET-OMat, first guess at the structure, which DFT may not use (15 atoms): 10 s on 4 vCPUs (Intel Xeon).", "r²SCAN+U single point, 6 runs: from 6 s (15 atoms, 36 k-points, light settings) to 24 s (30 atoms, 24 k-points, spin-polarised, light settings) on 4 vCPUs, summing to 70 s.", "r²SCAN+U single point, 3 runs (30 atoms, spin-polarised): from 8 s (18 k-points, light settings) to 18 s (72 k-points) on 16 vCPUs, summing to 37 s.", "r²SCAN+U relaxation (15 atoms, 36 k-points, spin-polarised, 5 steps): 8 s on 16 vCPUs (Intel Xeon).", "r²SCAN+U single point with band energies, 2 runs (30 atoms, 72 k-points, spin-polarised): 29 s (bands at 72 k-points) and 36 s (bands at 31 k-points) on 16 vCPUs (AMD EPYC).", "Together these used 35 vCPU-minutes."]}}